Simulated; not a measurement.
{"step": "H in the O vacancy + H on a nearby anion → the vacancy + H₂, in a cell of charge +2", "site": "a vacancy of O", "place": "1.5 Å into the monoclinic HfO₂ from interface 1, monoclinic HfO₂(001) under amorphous SiO₂", "stack": "monoclinic HfO₂(001) on amorphous SiO₂", "series": ["the reactions of one O vacancy (at O129, a vacancy of O) in a stack of monoclinic HfO₂(001) on amorphous SiO₂, by the reagent", "the step H in the O vacancy + H on a nearby anion → the vacancy + H₂, in a cell of charge +2, at the O vacancy of monoclinic HfO₂ in a stack of monoclinic HfO₂(001) on amorphous SiO₂, by its depth at interface 1, monoclinic HfO₂(001) under amorphous SiO₂"], "model": "The clean cell has 267 atoms and is 11.5 × 11.6 Å in the plane. It repeats 13 Å of monoclinic HfO₂ and 14 Å of amorphous SiO₂, with no vacuum. The periodic stack has 13 Å of monoclinic HfO₂(001), at its own lattice, and 14 Å of amorphous SiO₂, with two abrupt interfaces and no hydrogen. The glass was melted and quenched between the crystal's faces, with springs to keep the crystal whole, on the learned potential NEP89, and then annealed on the learned potential PET-MAD, while a restraint kept the layers from polarising along the normal. This one was chosen from 8 that r²SCAN relaxed, by their energies, gaps, built-in fields and odd coordinations. r²SCAN aged it by keeping whichever of 377 local disturbances lowered it, and relaxed its atoms and its period. It is one model of many possible local structures.", "method": "Plane-wave PAW DFT in our DFT code, with waves that fade out about a cutoff of 510 eV and end at 561, the one k-point (¼, ¼, ¼) and 0.01 eV of Gaussian smearing. A model of springs sketched routes for this step, with its possible partners and the sides from which they meet. A learned potential followed those, and proposed 4 routes. The meta-GGA r²SCAN took a single point at each one's top, and relaxed the ends of each, with all atoms free in a fixed lattice. It ran a climbing-image nudged elastic band of five inner images on 2 of them, and the one with about the lowest top is given, with a preference for the named bonds and for low ends. The screened hybrid HSE06 then relaxed that route's ends and band again. The values in the double range-separated hybrid HISS are single points on HSE06's structures. A charge's periodic images are removed by this study's own solution of Komsa and Pasquarello's model for layered dielectrics. A band edge is the bulk's in the same functional, lined up by the potential in its layer. Every functional's start, top and end were solved with a search for lower electronic states. This is one step at one site of one model, and another mechanism can be lower. The energies have no vibrations, tunnelling or temperature.", "known_errors": "Against 10 measured activation energies of H₂'s reaction with dangling bonds and of the H's loss, with zero-point terms, HSE06 was 0.35 eV off on average (16% of their size). That missed our marks, but beat predicting no change between like cases. The others' mean misses were: HISS 0.36 eV (17%), r²SCAN 0.39 eV (18%). At the Si and Ge of a channel, its barriers counted from H₂ in the gas were on average 0.33 eV too low (21%), and its energies to free an H atom 0.48 eV too high (18%). Some of the measured barriers count from H₂ dissolved in the oxide, which could move that first error by 0.1 eV (6%) either way. Those are all in Si, SiGe, SiC or SiO₂, and no other material's, passivant's or step's energy was checked. In 162 cases drawn at random, a wider search from another seed found a top over 0.1 eV lower in r²SCAN for 11, by up to 1.05 eV (65% of its barrier). In 124 cases, VASP's r²SCAN barrier on the same structures differed by 0.01 eV on average (0.9%).", "conventions": "The reaction energy is the end's less the start's. Each is this route's own local minimum, with the reactants or the products side by side, and their lowest form can lie well under it. Atoms keep their numbers in the clean stack, but for added ones and the site's own H, which follow those, and z runs across the layers. Each near atom is given in one periodic image, so a bond may cross the cell's edge. An IAO charge is an atom's charge in our DFT code's intrinsic atomic orbitals. This thin cell's gap is wider than the bulk's, so it can hold a carrier on atoms that it would leave in a thick layer.", "bonds_in_HSE06": {"broken": ["Hf47–H268", "O241–H269"], "formed": ["H268–H269"]}, "barrier_eV": {"HSE06": 1.67, "HISS": 1.83, "r²SCAN": 1.54}, "reverse_barrier_eV": {"HSE06": 0.22, "HISS": 0.23, "r²SCAN": 0.2}, "reaction_energy_eV": {"HSE06": 1.45, "HISS": 1.6, "r²SCAN": 1.34}, "agreement_of_the_functionals": {"spread_of_the_barrier": "0.29 eV, or 17% of HSE06's barrier", "all_give_the_reaction_energy_one_sign": true}, "paths": {"HSE06": {"distance_along_it_angstrom": [0.0, 0.67, 1.25, 1.99, 2.57, 3.49, 4.32], "uncorrected_energy_eV": [0.0, 0.09, 0.39, 0.96, 1.71, 1.57, 1.5], "lengths_angstrom": {"Hf37–H268": [2.56, 2.71, 2.93, 3.29, 3.49, 3.8, 4.03], "Hf43–H268": [2.07, 2.06, 2.04, 2.03, 2.17, 2.34, 2.39], "Hf47–H268": [2.26, 2.24, 2.25, 2.36, 2.39, 2.6, 2.92], "O241–H269": [0.97, 0.97, 0.96, 1.0, 1.55, 2.15, 2.67], "H268–H269": [3.02, 2.67, 2.11, 1.39, 0.84, 0.77, 0.76]}}, "r²SCAN": {"distance_along_it_angstrom": [0.0, 0.64, 1.28, 1.97, 2.59, 3.43, 4.3], "uncorrected_energy_eV": [0.0, 0.07, 0.38, 0.9, 1.57, 1.46, 1.38], "lengths_angstrom": {"Hf37–H268": [2.57, 2.66, 2.92, 3.23, 3.43, 3.69, 3.97], "Hf43–H268": [2.07, 2.06, 2.04, 2.03, 2.17, 2.31, 2.39], "Hf47–H268": [2.25, 2.24, 2.25, 2.36, 2.39, 2.56, 2.88], "O241–H269": [0.97, 0.97, 0.97, 1.0, 1.57, 2.12, 2.64], "H268–H269": [3.01, 2.72, 2.12, 1.44, 0.84, 0.77, 0.76]}}}, "hydrogen's_vibrations_in_r²SCAN": {"moving_atoms_with_all_others_held": ["H268", "H269"], "harmonic_modes_per_cm": {"start": [590, 664, 789, 921, 1303, 3600], "top": ["326i", 386, 831, 948, 1503, 2857], "end": [218, 315, 539, 647, 819, 4092]}, "zero_point_energy_to_add_eV": {"barrier": {"H": -0.083, "D": -0.059}, "reverse_barrier": {"H": -0.007, "D": -0.005}, "reaction_energy": {"H": -0.077, "D": -0.054}}}, "rates": {"about": "Estimates as (kT/h) exp(−barrier/kT), with any zero-point term above, and with no entropy or tunnelling. They are for atoms that already lie as at that end, so the supply of a reactant isn't in them. A barrier under 0.15 eV has none, nor has a path with no top between its ends, or an end that is held or that lies over a dip. The isotope ratio is from the harmonic partition functions of the modes above. An error of 0.1 eV is a factor of 18 at 125 °C, and of 6 at 400 °C.", "forward at 125 °C": {"log10_per_second": {"HSE06": -7.2, "HISS": -9.2, "r²SCAN": -5.5}, "spread_in_decades": 3.7, "rate_over_that_with_D_for_every_moving_H": 2.2}, "forward at 400 °C": {"log10_per_second": {"HSE06": 1.3, "HISS": 0.1, "r²SCAN": 2.2}, "spread_in_decades": 2.1, "rate_over_that_with_D_for_every_moving_H": 1.8}, "reverse at 125 °C": {"log10_per_second": {"HSE06": 10.2, "HISS": 10.1, "r²SCAN": 10.5}, "spread_in_decades": 0.4, "rate_over_that_with_D_for_every_moving_H": 1.6}, "reverse at 400 °C": {"log10_per_second": {"HSE06": 11.6, "HISS": 11.5, "r²SCAN": 11.7}, "spread_in_decades": 0.2, "rate_over_that_with_D_for_every_moving_H": 1.7}}, "electrons_in_HSE06": {"gap of monoclinic HfO₂, eV": 5.68, "start": {"iao_charges": {"H268": -0.38, "H269": 0.41, "Hf43": 1.59, "Hf47": 1.64, "Hf37": 1.54, "O241": -0.75}, "localised orbitals over the valence edge of monoclinic HfO₂": [{"eV": 5.18, "spin": "both", "filling": 0.0, "largest_shares": {"Hf43": 0.23, "Hf47": 0.12, "H268": 0.1, "Hf37": 0.04}}]}, "top": {"iao_charges": {"H268": -0.13, "H269": 0.18, "Hf43": 1.57, "Hf47": 1.6, "Hf37": 1.55, "O241": -0.76}, "localised orbitals over the valence edge of monoclinic HfO₂": [{"eV": 5.0, "spin": "both", "filling": 0.0, "largest_shares": {"Hf43": 0.34, "H268": 0.11, "O93": 0.07, "Hf37": 0.06}}]}, "end": {"iao_charges": {"H268": 0.03, "H269": 0.05, "Hf43": 1.58, "Hf47": 1.61, "Hf37": 1.54, "O241": -0.76}, "localised orbitals over the valence edge of monoclinic HfO₂": [{"eV": 4.73, "spin": "both", "filling": 0.0, "largest_shares": {"Hf43": 0.32, "O93": 0.09, "H268": 0.08, "O105": 0.07}}]}}, "ends_in_HSE06": {"start": [{"atom": "H268", "bonds_angstrom": {"Hf43": 2.073, "Hf47": 2.257}, "bond_angles_degrees": [156.4]}, {"atom": "H269", "bonds_angstrom": {"O241": 0.966}}, {"atom": "Hf43", "bonds_angstrom": {"O111": 2.042, "H268": 2.073, "O93": 2.075, "O133": 2.168, "O108": 2.179, "O253": 2.262, "O141": 2.3}}, {"atom": "Hf47", "bonds_angstrom": {"O245": 2.023, "O138": 2.083, "O117": 2.12, "O241": 2.151, "O265": 2.186, "H268": 2.257, "O105": 2.341}}, {"atom": "Hf37", "bonds_angstrom": {"O89": 2.012, "O72": 2.054, "O93": 2.062, "O105": 2.121, "O67": 2.201, "O116": 2.213}}, {"atom": "O241", "bonds_angstrom": {"H269": 0.966, "Hf42": 2.124, "Hf47": 2.151}, "bond_angles_degrees": [101.9, 110.3, 145.5]}], "end": [{"atom": "H268", "bonds_angstrom": {"H269": 0.764, "Hf43": 2.394}, "bond_angles_degrees": [86.5]}, {"atom": "H269", "bonds_angstrom": {"H268": 0.764}}, {"atom": "Hf43", "bonds_angstrom": {"O111": 1.962, "O93": 2.037, "O108": 2.139, "O133": 2.142, "O141": 2.278, "O253": 2.299, "H268": 2.394}}, {"atom": "Hf47", "bonds_angstrom": {"O241": 1.984, "O245": 2.017, "O138": 2.074, "O117": 2.159, "O265": 2.264, "O105": 2.265}}, {"atom": "Hf37", "bonds_angstrom": {"O89": 2.014, "O72": 2.032, "O93": 2.037, "O105": 2.073, "O67": 2.182, "O116": 2.245}}, {"atom": "O241", "bonds_angstrom": {"Hf42": 1.98, "Hf47": 1.984}, "bond_angles_degrees": [144.9]}]}, "near_atoms_in_HSE06_angstrom": {"start": {"H269": [0.56, 1.43, 0.95], "H268": [0.16, -1.07, -0.69], "O241": [0.92, 1.46, 0.06], "Hf47": [2.16, -0.3, 0.02], "Hf43": [-1.9, -1.28, -0.69], "O245": [1.6, -0.19, 1.96], "O141": [-2.48, 0.48, 0.67], "O108": [-2.05, 0.51, -1.92], "O105": [2.33, -1.74, -1.82], "Hf42": [0.55, 3.36, -0.82], "O244": [-0.95, 3.28, 0.75], "O93": [-1.36, -2.29, -2.42], "O89": [0.18, -0.19, -3.62], "O92": [0.92, 2.28, -2.54], "O253": [-1.48, -3.33, 0.18], "O265": [2.88, -2.23, 0.74], "O117": [3.23, 0.7, -1.52], "O114": [-1.35, 3.02, -1.83], "Hf37": [0.6, -2.06, -3.01], "O133": [-3.22, -1.82, 0.94], "Si155": [1.78, 0.47, 3.42], "Si157": [-3.78, -0.32, 1.29], "O138": [4.05, -0.16, 0.89], "O145": [1.14, -4.1, 0.69], "O111": [-3.66, -1.62, -1.68], "O116": [0.84, -3.92, -1.83], "O122": [2.48, 3.71, -1.17], "O197": [2.51, 1.92, 3.18], "Si166": [4.13, -1.67, 1.65], "O67": [2.1, -1.57, -4.55], "O72": [0.54, -3.59, -4.38]}, "top, those over 0.1 Å from the start": {"H269": [0.0, 0.0, 0.0], "H268": [-0.08, -0.83, 0.11], "O241": [0.85, 1.28, -0.18], "Hf47": [2.23, -0.19, 0.09], "Hf43": [-2.04, -1.32, -0.68], "O245": [1.72, -0.16, 2.03], "O105": [2.11, -1.68, -1.7], "Hf42": [0.57, 3.18, -0.76], "O92": [0.92, 2.35, -2.66], "O197": [2.48, 2.01, 3.28]}, "end, those over 0.1 Å from the start": {"H269": [-0.28, -0.85, 0.97], "H268": [-0.23, -1.61, 0.84], "O241": [0.85, 1.25, -0.22], "Hf47": [2.19, -0.18, 0.07], "Hf43": [-2.05, -1.3, -0.69], "O245": [1.74, -0.14, 2.03], "O105": [2.01, -1.67, -1.62], "Hf42": [0.57, 3.14, -0.76], "O93": [-1.32, -2.23, -2.35], "O92": [0.92, 2.35, -2.68], "O117": [3.3, 0.67, -1.58], "O197": [2.46, 2.03, 3.29]}}, "other_routes_in_r²SCAN": ["Its top lies 0.08 eV over the given one's."], "run_times": ["r²SCAN relaxation in our DFT code (267 atoms): 128 s on 16 vCPUs (AMD EPYC).", "r²SCAN single point with a search for lower states in our DFT code, 4 runs (267 to 268 atoms): 174 to 414 s each on 32 vCPUs (AMD EPYC, Intel Xeon).", "sketches of the reaction's routes from a model of springs: 4 s on 2 vCPUs (AMD EPYC).", "searches for saddles and their ends with a learned potential, and not DFT (268 atoms): 50 s on one shared H100.", "r²SCAN single point in our DFT code, 4 runs (268 atoms): 124 to 231 s each on 16 vCPUs (AMD EPYC 9755, Intel Xeon, Intel Xeon 6975P-C).", "r²SCAN relaxation of a reaction's end in our DFT code, 8 runs (268 atoms): 184 to 603 s each on 16 vCPUs (AMD EPYC, Intel Xeon).", "r²SCAN elastic band in our DFT code, 2 runs (268 atoms): 1,242 to 1,928 s each on 32 vCPUs (AMD EPYC, AMD EPYC 9755).", "HSE06 relaxation in our DFT code (267 atoms): 445 s on 32 vCPUs (AMD EPYC).", "HSE06 single point with a search for lower states in our DFT code (267 atoms): 61 s on one H200.", "HSE06 relaxation of a reaction's end in our DFT code (268 atoms): 436 s on 32 vCPUs (Intel Xeon).", "HSE06 relaxation of a reaction's end in our DFT code (268 atoms): 23 s on one H100.", "HSE06 elastic band in our DFT code (268 atoms): 149 s on one H100.", "HSE06 single point with a search for lower states in our DFT code, 3 runs (268 atoms): 64 to 65 s each on one H100.", "HISS single point with a search for lower states in our DFT code, 3 runs (268 atoms): 82 to 83 s each on one H100.", "HISS single point with a search for lower states in our DFT code (267 atoms): 89 s on one H200.", "r²SCAN displacements of hydrogen in our DFT code, 3 runs (268 atoms): 516 to 1,862 s each on 16 vCPUs (AMD EPYC, Intel Xeon)."]}